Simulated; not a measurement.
{"formula": "TaRuAu", "space_group": "I4mm", "property": "electric field gradients and quadrupole couplings", "method": {"name": "r²SCAN", "program": "dft", "known_error": "These runs use's own PAW data, which differ from the ground state's."}, "notes": ["The gradients are for atoms at rest. Vzz is the tensor's principal value of largest size. A coupling is the size of eQVzz/h, for the isotope's tabulated quadrupole moment Q (Stone, IAEA, INDC(NDS)-0833, 2021).", "Spin–orbit coupling is left out, which can move the gradients at and beside Ta and Au. In our tests it moved some heavy elements' by next to nothing, and Bi's in Bi₂Se₃ by over half."], "caution": "Some of these results are doubtful; see the notes after them.", "structure": {"cell": {"a": 3.31, "c": 8.94}, "sites": [["Ta", "2a", 0, 0, 0], ["Ru", "2a", 0, 0, 0.3632], ["Au", "2a", 0, 0, 0.6781]], "relaxed_in": "r²SCAN", "starting_structure": "a calculated one from the Alexandria database"}, "values": {"sites": {"Ta": {"Vzz_1e21_V_per_m2": 8.23, "asymmetry": 0.0, "isotope": "181Ta", "quadrupole_coupling_size_MHz": 631, "highest_NQR_line_MHz": 135}, "Ru": {"Vzz_1e21_V_per_m2": -17.5, "asymmetry": 0.0, "isotope": "101Ru", "quadrupole_coupling_size_MHz": 194, "highest_NQR_line_MHz": 58.3}, "Au": {"Vzz_1e21_V_per_m2": -20.9, "asymmetry": 0.0, "Vzz_axis": "along c (along its bonds to Ru and Ta)", "isotope": "197Au", "quadrupole_coupling_size_MHz": 277, "highest_NQR_line_MHz": 138}}}, "ground_state": {"method": "r²SCAN", "program": "dft", "energy_above_hull_meV_per_atom": 68, "magnetic_order": "none"}, "notes_on_the_results": {"notes": ["By Löwdin's projections in the DFT code, Au's d orbitals hold 9.53 electrons, and dxy + dx²−y² − (dxz + dyz)/2 − dz² is +0.05, with z along the axis of Vzz. These counts move charge from anions to cations, so they compare only between sites with like neighbours, and to about 0.03 electron. A positive imbalance makes Vzz more positive, but uneven p orbitals, which aren't counted, often outweigh it.", "The gradient at Au is less sure than the known error says. Those of linear gold(I) were 11 to 38% too small, and those of square-planar gold(III) up to 1.9 mm/s off, most of all where the measured one is near zero.", "At Ta and Ru, a coarser mesh of k-points may change the gradient by up to a quarter, or by 0.04 × 10²¹ V/m² where it is small.", "The remaining notes are on the crystal's structure and ground state.", "The ground state's bands, in r²SCAN, touch or overlap only slightly, and that functional can close a real gap."]}, "run_times": {"this_property": ["r²SCAN single point with electric field gradients (3 atoms, 21,952 k-points): 2.3 min on 4 vCPUs (Intel Xeon).", "r²SCAN single point with electric field gradients on a coarser k-mesh as a check (3 atoms, 7,776 k-points): 42 s on 4 vCPUs (Intel Xeon).", "r²SCAN single point (3 atoms, 4,608 k-points): 23 s on 4 vCPUs (AMD EPYC).", "Together these used 14 vCPU-minutes."]}}